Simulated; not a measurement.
{"series": "In through openings in monolayer 1H-MoSe₂", "what_changes": "the opening", "about": "These values are gathered from the members' own records, and the series may have further members that aren't given here. A pair of members is compared in the methods that have both. The methods disagree on it if two put it in opposite orders, each by more than any stated margin, and it's otherwise too close to tell if one is within that margin. Signs are counted likewise. A percentage is null where the mean size is within the margin. Agreement between methods doesn't show that they're right.", "quantities": [{"quantity": "the barrier for one neutral atom to pass through, from where it lands on the upper face (0 where it falls into the opening; a low one can hide a deep trap, as it leaves out the energy to get away), in eV", "methods_and_checks": ["Plane-wave PAW DFT in our DFT code, on a neutral, free-standing sheet. r²SCAN+rVV10 (in TaS₂ and NbS₂, rev-vdW-DF2) relaxed the minima and paths, which the learned potential PET-MAD-S 1.6 proposed, and the other functionals are single points at its structures. The barriers are unchecked, as we found no measured one for a metal's passage through a known opening. Against related measurements, mostly on supported sheets or bulk crystals, r²SCAN+rVV10 missed two of our marks. Taking a top under the free atom's energy plus 0.3 eV as passable, it gave 4 of 5 reported outcomes (3 of them inferred with DFT's help), but not the only one that was blocked, Au at bilayer silica. For K on graphene it gave a binding 46% (0.46 eV) stronger, and a height just over 7% lower, than those on graphite, against marks of 25% and 7%. It met our marks on 6 bond lengths in graphene's holes (1.2% off on average; 4 are EXAFS fits of N-doped carbon powders) and on adatoms' sites and magnetism (5 of 6 right, but not Co's site). The search can miss a lower path or minimum. A second one, with other random starts and twice the effort, moved 5 of 58 random cases' barriers by over 0.1 eV: one down by 0.4 eV (53%), and four up by 8 to 14%. Another learned potential led DFT to a barrier over 0.1 eV lower in 2 of 27 (by 4 to 5%), and to such a deeper minimum in 1 of 28 (by 7% of its binding). Cells about twice as large moved 10 barriers by 0.05 eV on average (1.5% of their mean, but 45% of the smallest), and their binding energies by up to 7%, though the cases that depend most on the k-mesh weren't among them. In 4 cases VASP, on the same structures, differed by up to 0.02 eV in the barrier (at most 8%) and up to 0.13 eV in the binding energy (29% of that one)."], "members": [{"member": "O in place of one Se of the upper face", "r²SCAN+rVV10": 5.25, "HSE06+rVV10": 4.8, "rev-vdW-DF2": 5.34, "RPBE": 5.42}, {"member": "no defect", "r²SCAN+rVV10": 4.84, "HSE06+rVV10": 4.47, "rev-vdW-DF2": 4.99, "RPBE": 5.24}, {"member": "one Mo vacancy", "note": "From above the atom relaxes as far as it does from below, so no barrier was found on the way in. What holds it back is the depth of its minimum. Another drop stopped further out, at a height of 3.9 Å and 2.0 eV higher in r²SCAN+rVV10, and the hop in from there wasn't climbed. In r²SCAN+rVV10 the opening holds the atom 3.5 eV more tightly than the perfect sheet does, so getting away costs more than passing.", "r²SCAN+rVV10": 0.0}, {"member": "one Se vacancy in the upper face", "r²SCAN+rVV10": 5.4, "HSE06+rVV10": 5.08, "rev-vdW-DF2": 5.5, "RPBE": 5.67}, {"member": "two Se vacancies, one in each face and as close as they can be", "note": "The top is a crossing of two electronic states, and not a smooth saddle. Other functionals would put that crossing elsewhere, so their single points there are probably too low.", "r²SCAN+rVV10": 2.62, "HSE06+rVV10": 2.35, "rev-vdW-DF2": 2.69, "RPBE": 2.87}, {"member": "a vacancy of one Mo and three of its Se neighbours (cut from the upper face)", "note": "In r²SCAN+rVV10 the opening holds the atom 1.6 eV more tightly than the perfect sheet does, so getting away costs more than passing.", "r²SCAN+rVV10": 0.3, "HSE06+rVV10": 0.3, "rev-vdW-DF2": 0.46, "RPBE": 0.45}, {"member": "two neighbouring empty Se columns", "note": "In r²SCAN+rVV10 the opening holds the atom 1.5 eV more tightly than the perfect sheet does, so getting away costs more than passing.", "r²SCAN+rVV10": 0.62, "HSE06+rVV10": 0.36, "rev-vdW-DF2": 0.69, "RPBE": 1.08}, {"member": "a vacancy of one Mo and all its six Se neighbours", "note": "From above the atom relaxes as far as it does from below, so no barrier was found on the way in. What holds it back is the depth of its minimum. Another drop stopped further out, at a height of 2.8 Å and 2.6 eV higher in r²SCAN+rVV10, and the hop in from there wasn't climbed. In r²SCAN+rVV10 the opening holds the atom 4.5 eV more tightly than the perfect sheet does, so getting away costs more than passing. ", "r²SCAN+rVV10": 0.0}], "agreement": {"margin": 0.1, "all methods": {"on_each_member's_sign": {"agree": 6, "disagree": 0}, "on_each_pair's_order": {"agree": 14, "disagree": 0, "too_close_to_tell": 1}}, "HSE06+rVV10 against r²SCAN+rVV10": {"on_each_member's_sign": {"agree": 6, "disagree": 0}, "on_each_pair's_order": {"agree": 14, "disagree": 0, "too_close_to_tell": 1}, "mean_difference": -0.278, "mean_absolute_difference_as_percent_of_the_mean_size": 8.8, "mean_absolute_difference_in_changes_between_members_as_percent_of_their_mean_size": 6.3}, "rev-vdW-DF2 against r²SCAN+rVV10": {"on_each_member's_sign": {"agree": 6, "disagree": 0}, "on_each_pair's_order": {"agree": 15, "disagree": 0}, "mean_difference": 0.107, "mean_absolute_difference_as_percent_of_the_mean_size": 3.4, "mean_absolute_difference_in_changes_between_members_as_percent_of_their_mean_size": 1.7}, "RPBE against r²SCAN+rVV10": {"on_each_member's_sign": {"agree": 6, "disagree": 0}, "on_each_pair's_order": {"agree": 15, "disagree": 0}, "mean_difference": 0.283, "mean_absolute_difference_as_percent_of_the_mean_size": 8.9, "mean_absolute_difference_in_changes_between_members_as_percent_of_their_mean_size": 5.4}}}, {"quantity": "the atom's binding energy in the deepest minimum that was found at the opening with the sheet's atoms in their places, from the free atom (positive where it binds), in eV", "methods_and_checks": ["Plane-wave PAW DFT in our DFT code, on a neutral, free-standing sheet. r²SCAN+rVV10 (in TaS₂ and NbS₂, rev-vdW-DF2) relaxed the minima and paths, which the learned potential PET-MAD-S 1.6 proposed, and the other functionals are single points at its structures. The barriers are unchecked, as we found no measured one for a metal's passage through a known opening. Against related measurements, mostly on supported sheets or bulk crystals, r²SCAN+rVV10 missed two of our marks. Taking a top under the free atom's energy plus 0.3 eV as passable, it gave 4 of 5 reported outcomes (3 of them inferred with DFT's help), but not the only one that was blocked, Au at bilayer silica. For K on graphene it gave a binding 46% (0.46 eV) stronger, and a height just over 7% lower, than those on graphite, against marks of 25% and 7%. It met our marks on 6 bond lengths in graphene's holes (1.2% off on average; 4 are EXAFS fits of N-doped carbon powders) and on adatoms' sites and magnetism (5 of 6 right, but not Co's site). The search can miss a lower path or minimum. A second one, with other random starts and twice the effort, moved 5 of 58 random cases' barriers by over 0.1 eV: one down by 0.4 eV (53%), and four up by 8 to 14%. Another learned potential led DFT to a barrier over 0.1 eV lower in 2 of 27 (by 4 to 5%), and to such a deeper minimum in 1 of 28 (by 7% of its binding). Cells about twice as large moved 10 barriers by 0.05 eV on average (1.5% of their mean, but 45% of the smallest), and their binding energies by up to 7%, though the cases that depend most on the k-mesh weren't among them. In 4 cases VASP, on the same structures, differed by up to 0.02 eV in the barrier (at most 8%) and up to 0.13 eV in the binding energy (29% of that one)."], "members": [{"member": "O in place of one Se of the upper face", "r²SCAN+rVV10": 1.8, "HSE06+rVV10": 1.9, "rev-vdW-DF2": 1.58, "RPBE": 0.82}, {"member": "no defect", "r²SCAN+rVV10": 1.21, "HSE06+rVV10": 1.32, "rev-vdW-DF2": 1.07, "RPBE": 0.48}, {"member": "one Mo vacancy", "r²SCAN+rVV10": 4.71, "HSE06+rVV10": 5.26, "rev-vdW-DF2": 3.89, "RPBE": 3.15}, {"member": "one Se vacancy in the upper face", "r²SCAN+rVV10": 2.59, "HSE06+rVV10": 2.85, "rev-vdW-DF2": 2.37, "RPBE": 1.7}, {"member": "two Se vacancies, one in each face and as close as they can be", "note": "The top is a crossing of two electronic states, and not a smooth saddle. Other functionals would put that crossing elsewhere, so their single points there are probably too low.", "r²SCAN+rVV10": 2.46, "HSE06+rVV10": 2.7, "rev-vdW-DF2": 2.28, "RPBE": 1.62}, {"member": "a vacancy of one Mo and three of its Se neighbours (cut from the upper face)", "r²SCAN+rVV10": 2.77, "HSE06+rVV10": 3.03, "rev-vdW-DF2": 2.46, "RPBE": 1.8}, {"member": "two neighbouring empty Se columns", "r²SCAN+rVV10": 2.74, "HSE06+rVV10": 3.01, "rev-vdW-DF2": 2.47, "RPBE": 1.88}, {"member": "a vacancy of one Mo and all its six Se neighbours", "r²SCAN+rVV10": 5.71, "HSE06+rVV10": 5.75, "rev-vdW-DF2": 5.41, "RPBE": 4.8}], "agreement": {"margin": 0.1, "all methods": {"on_each_member's_sign": {"agree": 8, "disagree": 0}, "on_each_pair's_order": {"agree": 24, "disagree": 0, "too_close_to_tell": 4}}, "HSE06+rVV10 against r²SCAN+rVV10": {"on_each_member's_sign": {"agree": 8, "disagree": 0}, "on_each_pair's_order": {"agree": 27, "disagree": 0, "too_close_to_tell": 1}, "mean_difference": 0.229, "mean_absolute_difference_as_percent_of_the_mean_size": 7.6, "mean_absolute_difference_in_changes_between_members_as_percent_of_their_mean_size": 10.4}, "rev-vdW-DF2 against r²SCAN+rVV10": {"on_each_member's_sign": {"agree": 8, "disagree": 0}, "on_each_pair's_order": {"agree": 24, "disagree": 0, "too_close_to_tell": 4}, "mean_difference": -0.307, "mean_absolute_difference_as_percent_of_the_mean_size": 10.3, "mean_absolute_difference_in_changes_between_members_as_percent_of_their_mean_size": 12.1}, "RPBE against r²SCAN+rVV10": {"on_each_member's_sign": {"agree": 8, "disagree": 0}, "on_each_pair's_order": {"agree": 25, "disagree": 0, "too_close_to_tell": 3}, "mean_difference": -0.968, "mean_absolute_difference_as_percent_of_the_mean_size": 32.3, "mean_absolute_difference_in_changes_between_members_as_percent_of_their_mean_size": 14.6}}}]}